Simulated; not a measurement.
{"formula": "Fe2SnP", "space_group": "Pmmn", "property": "magnetic ground state among collinear orders", "method": {"name": "r²SCAN", "program": "dft", "known_error": "On metals of V to Ni other than oxides and halides in our tests, it told rightly whether a magnet has a net moment or is an antiferromagnet in 82 of 96, made strong magnets' net moments 14% too large on average, and gave moments to 13 of 22 that have no magnetic order. Its competing phases and elements may have used any of our builds. Put on one zero, their energies agreed within 0.13 meV per atom in nine of ten, but about one magnetic run in fifty ended in another state."}, "notes": ["The moments are spins alone, and a site's is that within a sphere whose radius is about 0.4 of its atom's shortest bond.", "The values with spin–orbit coupling rest on a further run, with no atom moved and the spins started along c. All the others leave it out.", "r²SCAN puts the magnetic metals Cr, Fe and Co too low in energy beside many of their compounds, so one that has been made can seem unstable, most of all where that element is among its competing phases. r²SCAN puts grey tin, the reference for Sn, about 0.1 eV per atom too far below white tin, the metal (against the real difference in Mehl et al., arXiv:2010.07168). So a metal's formation energy can be about 0.1 eV too high for each Sn atom, as our fit to measured intermetallics also finds, with a wide scatter. That changes its energy above the hull only where elemental Sn is a competing phase.", "Plain r²SCAN's moments in the antiferromagnetic metals that we tested were about right where the measured ones are large, but 1 to 2 μB too high where those are about 2 μB or less. Plain r²SCAN also gives moments, small or large, to many metals that have no magnetic order."], "caution": "Some of these results are doubtful; see the notes after them.", "values": {"magnetic_order": "antiferromagnetic", "kind_of_order_is_decided_in_this_method": true, "net_moment_μB_per_formula_unit": 0.0, "site_moments_μB": {"Fe": [2.06, -2.06]}, "with_spin_orbit": {"sizes_of_spin_moments_μB": {"Fe": 2.06}}, "without_it_on_the_same_k_points": {"sizes_of_spin_moments_μB": {"Fe": 2.06}}, "list_of_orders": [{"order": "the ground state's order (spins opposed in all of the Fe–Fe pairs at 2.72 Å, 1/3 at 2.89 Å and all of the other Fe–Fe pairs at 4.33 Å)", "energy_meV_per_magnetic_atom": -152}, {"order": "spins opposed in all of the Fe–Fe pairs at 2.72 Å, 1/3 at 2.89 Å and none of the other Fe–Fe pairs at 4.33 Å", "energy_meV_per_magnetic_atom": -50}, {"order": "spins opposed in none of the Fe–Fe pairs at 2.72 Å, 2/3 at 2.89 Å and all of the other Fe–Fe pairs at 4.33 Å", "energy_meV_per_magnetic_atom": -14.5}, {"order": "parallel spins (1.6 μB on Fe)", "energy_meV_per_magnetic_atom": 0}]}, "structure": {"origin_choice": 2, "cell": {"a": 3.362, "b": 5.613, "c": 6.331}, "sites": [["Fe", "4e", 0.25, 0.0081, 0.1849], ["Sn", "2a", 0.25, 0.25, 0.5634], ["P", "2b", 0.25, 0.75, 0.9183]], "relaxed_in": "r²SCAN", "starting_structure": "a guess, made by putting other elements into another crystal's structure, and relaxing or resizing it with learned potentials"}, "ground_state": {"method": "r²SCAN", "program": "dft", "energy_above_hull_meV_per_atom": 79}, "notes_on_the_results": {"notes": ["By their coarse meshes of k-points, the list's energies can be several meV off.", "Spins are opposed in all of the Fe–Fe pairs at 2.72 Å and in 1/3 at 2.89 Å.", "This is the lowest state found from 31 collinear starts. The list's distances and energies, per Fe, are from rougher runs with fewer k-points, on one structure close to the final one. With the two compared states relaxed and with the full k-points, this state lies 100 meV per Fe below parallel spins. The list leaves out further states, from −11.8 up."]}}